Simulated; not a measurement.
{"material": "amorphous Al₀.₅B₀.₅O₀.₃₃N₀.₇₈ on 4H-SiC", "family": "amorphous insulators on GaN and silicon carbide", "design": {"channel": "4H-SiC", "host": "B", "guest": "Al", "share": 0.5, "nitrogen": 0.7}, "what": "one periodic stack of amorphous Al₀.₅B₀.₅O₀.₃₃N₀.₇₈ and 4H-SiC(0001), with two interfaces", "formula": "Al32B32C120H24N56O24Si120", "method": "Quenched from the melt with the learned potential PET-MAD, and partly relaxed in r²SCAN with the channel's inner planes held. The barriers use this stack's line-up, HSE06 edges for the channel, and dielectric-dependent PBE0 edges for the vibrating glass. The channel is two mirrored halves, whose backs are capped with hydrogen and face each other across a gap.", "check_against_measurements": {"summary": "Barriers for holes were compared with 18 photoemission values from three groups, mostly of simple oxides on GaN. A change of insulator within one group's values was 0.63 eV off, against 1.03 eV for predicting no change, but among the metal oxides alone it was hardly better than predicting no change. Barriers for electrons failed the same check (1.6 eV off, no better than no change), and oxynitrides, the interface's own dipole and the other properties are unchecked.", "properties": {"barrier for holes": {"bar": "missed, with an error in a change of 0.63 eV, where 0.5 was allowed and predicting no change gives 1.03", "least_change_taken_as_resolved": "0.65 eV"}}, "failed": {"barrier for electrons": "an error in a change of 1.63 eV, against a bar of 0.50 and 1.60 for predicting no change"}}, "known_limit": "Against 12 measured cases on GaN and SiC, ten of this method's conduction edges were within about 0.8 eV, as often high as low. MgO's was about 3 eV too low, and that of an oxide of Al and Ti 1.5 eV too high. So a change in the barrier for electrons between insulators was no better than predicting none.", "caveats": ["By our own rule, a cell is partly crystallised if its cations' strongest Bragg peak is over half a perfect crystal's. Glassy ones have 0.15 to 0.4 of it, and some lie between.", "The hybrid's gaps of these glasses can miss those of real films by about 2 eV either way. Silica's is 9.9 eV against a measured 8.9 (Afanas'ev and Stesmans, 2000), and MgO's barriers on GaN are 2.3 eV for holes and 0.1 for electrons, against a measured 1.2 and 2.8 (Supardan and colleagues, 2019)."], "quench_ps": 13.8, "partly_crystallised": false, "strongest_bragg_peak_of_the_cations": 0.111, "barriers_ev": {"electrons": 0.412, "holes": 1.721}, "r2scan_gap_at_one_k_point_ev": 2.415, "largest_force_left_ev_angstrom": 0.106, "structure_from_learned_potential": {"lattice_angstrom": [[9.228, 5.328, 0.0], [-9.228, 5.328, 0.0], [0.0, 0.0, 46.11]], "sites_fractional": [["Si", 0.9993, 0.504, 0.5952], ["Si", 0.1644, 0.8359, 0.5919], ["Si", 0.9876, 0.997, 0.5926], ["Si", 0.1537, 0.3249, 0.596], ["Si", 0.3309, 0.67, 0.5943], ["Si", 0.3302, 0.1671, 0.5924], ["Si", 0.4913, 0.497, 0.5949], ["Si", 0.6564, 0.8282, 0.5943], ["Si", 0.4934, 0.9989, 0.5943], ["Si", 0.6697, 0.344, 0.5974], ["Si", 0.8375, 0.678, 0.595], ["Si", 0.8271, 0.168, 0.5937], ["C", 0.165, 0.6681, 0.5803], ["C", 0.3315, 0.0018, 0.5796], ["C", 0.1606, 0.1647, 0.5807], ["C", 0.3238, 0.497, 0.5818], ["C", 0.4959, 0.8347, 0.58], ["C", 0.4986, 0.3354, 0.5816], ["C", 0.6634, 0.665, 0.5815], ["C", 0.8222, 0.9987, 0.5797], ["C", 0.6608, 0.1702, 0.5819], ["C", 0.8341, 0.5078, 0.5818], ["C", 0.9986, 0.8378, 0.5792], ["C", 0.9953, 0.3345, 0.5808], ["Si", 0.1664, 0.6662, 0.5396], ["Si", 0.3334, 0.0002, 0.5391], ["Si", 0.1655, 0.1666, 0.5397], ["Si", 0.3309, 0.4991, 0.5404], ["Si", 0.4997, 0.8338, 0.5395], ["Si", 0.5007, 0.3343, 0.5402], ["Si", 0.6664, 0.6662, 0.5402], ["Si", 0.8307, 0.9994, 0.5394], ["Si", 0.6657, 0.1675, 0.5404], ["Si", 0.8333, 0.5014, 0.5405], ["Si", 0.9994, 0.8338, 0.539], ["Si", 0.9997, 0.3339, 0.54], ["C", 0.1667, 0.5, 0.5262], ["C", 0.3333, 0.8333, 0.5262], ["C", 0.1667, 1.0, 0.5262], ["C", 0.3333, 0.3333, 0.5262], ["C", 0.5, 0.6667, 0.5262], ["C", 0.5, 0.1667, 0.5262], ["C", 0.6667, 0.5, 0.5262], ["C", 0.8333, 0.8333, 0.5262], ["C", 0.6667, 1.0, 0.5262], ["C", 0.8333, 0.3333, 0.5262], ["C", 0.0, 0.6667, 0.5262], ["C", 0.0, 0.1667, 0.5262], ["Si", 0.1667, 0.5, 0.4851], ["Si", 0.3333, 0.8333, 0.4851], ["Si", 0.1667, 1.0, 0.4851], ["Si", 0.3333, 0.3333, 0.4851], ["Si", 0.5, 0.6667, 0.4851], ["Si", 0.5, 0.1667, 0.4851], ["Si", 0.6667, 0.5, 0.4851], ["Si", 0.8333, 0.8333, 0.4851], ["Si", 0.6667, 1.0, 0.4851], ["Si", 0.8333, 0.3333, 0.4851], ["Si", 0.0, 0.6667, 0.4851], ["Si", 0.0, 0.1667, 0.4851], ["C", 0.1667, 0.6667, 0.4714], ["C", 0.3333, 0.0, 0.4714], ["C", 0.1667, 0.1667, 0.4714], ["C", 0.3333, 0.5, 0.4714], ["C", 0.5, 0.8333, 0.4714], ["C", 0.5, 0.3333, 0.4714], ["C", 0.6667, 0.6667, 0.4714], ["C", 0.8333, 0.0, 0.4714], ["C", 0.6667, 0.1667, 0.4714], ["C", 0.8333, 0.5, 0.4714], ["C", 0.0, 0.8333, 0.4714], ["C", 0.0, 0.3333, 0.4714], ["Si", 0.1667, 0.6667, 0.4305], ["Si", 0.3333, 0.0, 0.4305], ["Si", 0.1667, 0.1667, 0.4305], ["Si", 0.3333, 0.5, 0.4305], ["Si", 0.5, 0.8333, 0.4305], ["Si", 0.5, 0.3333, 0.4305], ["Si", 0.6667, 0.6667, 0.4305], ["Si", 0.8333, 0.0, 0.4305], ["Si", 0.6667, 0.1667, 0.4305], ["Si", 0.8333, 0.5, 0.4305], ["Si", 0.0, 0.8333, 0.4305], ["Si", 0.0, 0.3333, 0.4305], ["C", 1.0, 0.5, 0.417], ["C", 0.1667, 0.8333, 0.417], ["C", 0.0, 0.0, 0.417], ["C", 0.1667, 0.3333, 0.417], ["C", 0.3333, 0.6667, 0.417], ["C", 0.3333, 0.1667, 0.417], ["C", 0.5, 0.5, 0.417], ["C", 0.6667, 0.8333, 0.417], ["C", 0.5, 1.0, 0.417], ["C", 0.6667, 0.3333, 0.417], ["C", 0.8333, 0.6667, 0.417], ["C", 0.8333, 0.1667, 0.417], ["Si", 1.0, 0.5, 0.3759], ["Si", 0.1667, 0.8333, 0.3759], ["Si", 0.0, 0.0, 0.3759], ["Si", 0.1667, 0.3333, 0.3759], ["Si", 0.3333, 0.6667, 0.3759], ["Si", 0.3333, 0.1667, 0.3759], ["Si", 0.5, 0.5, 0.3759], ["Si", 0.6667, 0.8333, 0.3759], ["Si", 0.5, 1.0, 0.3759], ["Si", 0.6667, 0.3333, 0.3759], ["Si", 0.8333, 0.6667, 0.3759], ["Si", 0.8333, 0.1667, 0.3759], ["C", 0.1667, 0.6667, 0.3622], ["C", 0.3333, 0.0, 0.3622], ["C", 0.1667, 0.1667, 0.3622], ["C", 0.3333, 0.5, 0.3622], ["C", 0.5, 0.8333, 0.3622], ["C", 0.5, 0.3333, 0.3622], ["C", 0.6667, 0.6667, 0.3622], ["C", 0.8333, 0.0, 0.3622], ["C", 0.6667, 0.1667, 0.3622], ["C", 0.8333, 0.5, 0.3622], ["C", 0.0, 0.8333, 0.3622], ["C", 0.0, 0.3333, 0.3622], ["H", 0.1667, 0.6667, 0.339], ["H", 0.3333, 0.0, 0.339], ["H", 0.1667, 0.1667, 0.339], ["H", 0.3333, 0.5, 0.339], ["H", 0.5, 0.8333, 0.339], ["H", 0.5, 0.3333, 0.339], ["H", 0.6667, 0.6667, 0.339], ["H", 0.8333, 0.0, 0.339], ["H", 0.6667, 0.1667, 0.339], ["H", 0.8333, 0.5, 0.339], ["H", 0.0, 0.8333, 0.339], ["H", 0.0, 0.3333, 0.339], ["Si", 0.0052, 0.504, 0.0032], ["Si", 0.178, 0.8363, 0.999], ["Si", 0.9963, 0.9981, 0.9991], ["Si", 0.1696, 0.3337, 0.998], ["Si", 0.3413, 0.6652, 0.0008], ["Si", 0.3329, 0.169, 0.9991], ["Si", 0.5039, 0.5081, 0.9998], ["Si", 0.6768, 0.8474, 0.9971], ["Si", 0.5013, 0.0006, 0.0023], ["Si", 0.6674, 0.3357, 0.9996], ["Si", 0.8413, 0.6686, 0.9987], ["Si", 0.8416, 0.1779, 0.9988], ["C", 0.1743, 0.6704, 0.0143], ["C", 0.337, 0.0046, 0.0137], ["C", 0.1659, 0.1659, 0.0129], ["C", 0.3354, 0.4981, 0.0143], ["C", 0.5062, 0.8358, 0.0134], ["C", 0.501, 0.3372, 0.0125], ["C", 0.6747, 0.6752, 0.0117], ["C", 0.8371, 0.0074, 0.0136], ["C", 0.6689, 0.1689, 0.0133], ["C", 0.8349, 0.5008, 0.0139], ["C", 0.0072, 0.835, 0.0124], ["C", 0.0062, 0.3376, 0.0142], ["Si", 0.1682, 0.6676, 0.0549], ["Si", 0.3333, 0.0008, 0.0547], ["Si", 0.1662, 0.1666, 0.054], ["Si", 0.3331, 0.4989, 0.0546], ["Si", 0.5019, 0.8336, 0.0545], ["Si", 0.4996, 0.334, 0.054], ["Si", 0.6685, 0.6691, 0.0535], ["Si", 0.8338, 0.0012, 0.0542], ["Si", 0.6673, 0.1671, 0.0544], ["Si", 0.8331, 0.5001, 0.0547], ["Si", 0.0014, 0.8337, 0.0538], ["Si", 0.0012, 0.3332, 0.0547], ["C", 0.1667, 0.5, 0.0681], ["C", 0.3333, 0.8333, 0.0681], ["C", 0.1667, 1.0, 0.0681], ["C", 0.3333, 0.3333, 0.0681], ["C", 0.5, 0.6667, 0.0681], ["C", 0.5, 0.1667, 0.0681], ["C", 0.6667, 0.5, 0.0681], ["C", 0.8333, 0.8333, 0.0681], ["C", 0.6667, 1.0, 0.0681], ["C", 0.8333, 0.3333, 0.0681], ["C", 0.0, 0.6667, 0.0681], ["C", 0.0, 0.1667, 0.0681], ["Si", 0.1667, 0.5, 0.1092], ["Si", 0.3333, 0.8333, 0.1092], ["Si", 0.1667, 1.0, 0.1092], ["Si", 0.3333, 0.3333, 0.1092], ["Si", 0.5, 0.6667, 0.1092], ["Si", 0.5, 0.1667, 0.1092], ["Si", 0.6667, 0.5, 0.1092], ["Si", 0.8333, 0.8333, 0.1092], ["Si", 0.6667, 1.0, 0.1092], ["Si", 0.8333, 0.3333, 0.1092], ["Si", 0.0, 0.6667, 0.1092], ["Si", 0.0, 0.1667, 0.1092], ["C", 0.1667, 0.6667, 0.1229], ["C", 0.3333, 0.0, 0.1229], ["C", 0.1667, 0.1667, 0.1229], ["C", 0.3333, 0.5, 0.1229], ["C", 0.5, 0.8333, 0.1229], ["C", 0.5, 0.3333, 0.1229], ["C", 0.6667, 0.6667, 0.1229], ["C", 0.8333, 0.0, 0.1229], ["C", 0.6667, 0.1667, 0.1229], ["C", 0.8333, 0.5, 0.1229], ["C", 0.0, 0.8333, 0.1229], ["C", 0.0, 0.3333, 0.1229], ["Si", 0.1667, 0.6667, 0.1638], ["Si", 0.3333, 0.0, 0.1638], ["Si", 0.1667, 0.1667, 0.1638], ["Si", 0.3333, 0.5, 0.1638], ["Si", 0.5, 0.8333, 0.1638], ["Si", 0.5, 0.3333, 0.1638], ["Si", 0.6667, 0.6667, 0.1638], ["Si", 0.8333, 0.0, 0.1638], ["Si", 0.6667, 0.1667, 0.1638], ["Si", 0.8333, 0.5, 0.1638], ["Si", 0.0, 0.8333, 0.1638], ["Si", 0.0, 0.3333, 0.1638], ["C", 1.0, 0.5, 0.1774], ["C", 0.1667, 0.8333, 0.1774], ["C", 0.0, 0.0, 0.1774], ["C", 0.1667, 0.3333, 0.1774], ["C", 0.3333, 0.6667, 0.1774], ["C", 0.3333, 0.1667, 0.1774], ["C", 0.5, 0.5, 0.1774], ["C", 0.6667, 0.8333, 0.1774], ["C", 0.5, 1.0, 0.1774], ["C", 0.6667, 0.3333, 0.1774], ["C", 0.8333, 0.6667, 0.1774], ["C", 0.8333, 0.1667, 0.1774], ["Si", 1.0, 0.5, 0.2184], ["Si", 0.1667, 0.8333, 0.2184], ["Si", 0.0, 0.0, 0.2184], ["Si", 0.1667, 0.3333, 0.2184], ["Si", 0.3333, 0.6667, 0.2184], ["Si", 0.3333, 0.1667, 0.2184], ["Si", 0.5, 0.5, 0.2184], ["Si", 0.6667, 0.8333, 0.2184], ["Si", 0.5, 1.0, 0.2184], ["Si", 0.6667, 0.3333, 0.2184], ["Si", 0.8333, 0.6667, 0.2184], ["Si", 0.8333, 0.1667, 0.2184], ["C", 0.1667, 0.6667, 0.2321], ["C", 0.3333, 0.0, 0.2321], ["C", 0.1667, 0.1667, 0.2321], ["C", 0.3333, 0.5, 0.2321], ["C", 0.5, 0.8333, 0.2321], ["C", 0.5, 0.3333, 0.2321], ["C", 0.6667, 0.6667, 0.2321], ["C", 0.8333, 0.0, 0.2321], ["C", 0.6667, 0.1667, 0.2321], ["C", 0.8333, 0.5, 0.2321], ["C", 0.0, 0.8333, 0.2321], ["C", 0.0, 0.3333, 0.2321], ["H", 0.1667, 0.6667, 0.2553], ["H", 0.3333, 0.0, 0.2553], ["H", 0.1667, 0.1667, 0.2553], ["H", 0.3333, 0.5, 0.2553], ["H", 0.5, 0.8333, 0.2553], ["H", 0.5, 0.3333, 0.2553], ["H", 0.6667, 0.6667, 0.2553], ["H", 0.8333, 0.0, 0.2553], ["H", 0.6667, 0.1667, 0.2553], ["H", 0.8333, 0.5, 0.2553], ["H", 0.0, 0.8333, 0.2553], ["H", 0.0, 0.3333, 0.2553], ["N", 0.1945, 0.9497, 0.8533], ["Al", 0.383, 0.1349, 0.7745], ["Al", 0.8767, 0.6912, 0.9275], ["O", 0.3096, 0.1559, 0.9636], ["Al", 0.1879, 0.6523, 0.9497], ["Al", 0.0139, 0.3573, 0.9484], ["Al", 0.6503, 0.2108, 0.8161], ["O", 0.715, 0.5319, 0.6803], ["N", 0.5818, 0.4577, 0.8708], ["N", 0.1608, 0.516, 0.6855], ["N", 0.8419, 0.2034, 0.9617], ["N", 0.2169, 0.8331, 0.9619], ["B", 0.8771, 0.0071, 0.6898], ["O", 0.5419, 0.9708, 0.7284], ["N", 0.4432, 0.6017, 0.9191], ["N", 0.6901, 0.3508, 0.6343], ["Al", 0.6617, 0.1707, 0.6455], ["N", 0.0444, 0.8384, 0.8001], ["B", 0.1857, 0.8594, 0.7917], ["N", 0.2833, 0.1623, 0.8091], ["B", 0.2221, 0.2248, 0.8911], ["B", 0.3544, 0.9365, 0.9502], ["Al", 0.8693, 0.8787, 0.7357], ["Al", 0.1636, 0.6487, 0.6563], ["N", 0.5651, 0.1716, 0.7817], ["N", 0.9409, 0.9855, 0.6288], ["Al", 0.9902, 0.3464, 0.6512], ["Al", 0.7465, 0.9396, 0.7913], ["Al", 0.6829, 0.0456, 0.9472], ["B", 0.6127, 0.832, 0.8489], ["B", 0.0315, 0.4108, 0.7008], ["N", 0.0087, 0.511, 0.6327], ["N", 0.6328, 0.7868, 0.879], ["N", 0.8248, 0.8375, 0.7748], ["N", 0.3346, 0.2726, 0.8679], ["N", 0.7747, 0.5028, 0.911], ["Al", 0.575, 0.8283, 0.7384], ["B", 0.879, 0.8581, 0.6466], ["O", 0.8566, 0.6635, 0.9639], ["N", 0.848, 0.1312, 0.7707], ["N", 0.302, 0.4245, 0.7404], ["N", 0.8383, 0.8628, 0.6765], ["Al", 0.2554, 0.4889, 0.905], ["B", 0.4737, 0.3167, 0.8829], ["O", 0.0288, 0.749, 0.9014], ["O", 0.3096, 0.9822, 0.6886], ["N", 0.8383, 0.8378, 0.9184], ["N", 0.3498, 0.6541, 0.9637], ["N", 0.2778, 0.1437, 0.7428], ["Al", 0.372, 0.3101, 0.722], ["O", 0.1578, 0.3014, 0.8965], ["N", 0.1122, 0.2757, 0.6337], ["B", 0.2344, 0.8365, 0.8427], ["B", 0.1609, 0.3592, 0.7353], ["Al", 0.6818, 0.3208, 0.9294], ["O", 0.1467, 0.0343, 0.667], ["B", 0.1774, 0.9944, 0.7441], ["B", 0.9299, 0.8249, 0.786], ["N", 0.907, 0.9261, 0.8693], ["B", 0.5159, 0.1056, 0.9113], ["B", 0.7846, 0.8478, 0.8899], ["Al", 0.3575, 0.6427, 0.6929], ["N", 0.1633, 0.3309, 0.8011], ["Al", 0.427, 0.4678, 0.8532], ["N", 0.8571, 0.0312, 0.7199], ["B", 0.4399, 0.6038, 0.9504], ["N", 0.4779, 0.2287, 0.906], ["N", 0.6224, 0.1852, 0.6849], ["N", 0.8773, 0.7199, 0.633], ["O", 0.2447, 0.9346, 0.7658], ["Al", 0.4759, 0.9962, 0.6965], ["B", 0.4985, 0.6716, 0.8928], ["O", 0.5012, 0.5329, 0.9645], ["N", 0.419, 0.8249, 0.677], ["O", 0.3974, 0.6765, 0.7313], ["B", 0.2689, 0.2885, 0.8085], ["O", 0.3264, 0.1607, 0.6283], ["N", 0.3652, 0.5806, 0.8709], ["B", 0.9051, 0.391, 0.8435], ["N", 0.1558, 0.3184, 0.9603], ["O", 0.5498, 0.3582, 0.7236], ["O", 0.7701, 0.21, 0.7286], ["N", 0.3287, 0.5979, 0.7819], ["N", 0.7373, 0.933, 0.8318], ["N", 0.3723, 0.9955, 0.9211], ["O", 0.6225, 0.7914, 0.6294], ["Al", 0.963, 0.2224, 0.8022], ["B", 0.4488, 0.4727, 0.6616], ["Al", 0.109, 0.8926, 0.6931], ["O", 0.5385, 0.1842, 0.8448], ["N", 0.6999, 0.885, 0.9595], ["N", 0.4722, 0.7777, 0.8366], ["Al", 0.1479, 0.1463, 0.9492], ["O", 0.392, 0.439, 0.8145], ["O", 0.0241, 0.5123, 0.9673], ["N", 0.5732, 0.8877, 0.7758], ["N", 0.1158, 0.5288, 0.9168], ["N", 0.979, 0.987, 0.9615], ["O", 0.6786, 0.7457, 0.7249], ["N", 0.0276, 0.3153, 0.7262], ["Al", 0.2269, 0.2132, 0.6544], ["B", 0.0261, 0.7607, 0.6441], ["B", 0.9459, 0.1187, 0.6408], ["N", 0.2752, 0.8416, 0.8116], ["N", 0.4978, 0.6191, 0.6739], ["B", 0.3519, 0.6968, 0.8559], ["N", 0.657, 0.1421, 0.9158], ["B", 0.3332, 0.1064, 0.9159], ["N", 0.8503, 0.2877, 0.8233], ["B", 0.7615, 0.2513, 0.7004], ["B", 0.3443, 0.5689, 0.7526], ["N", 0.4798, 0.9917, 0.6331], ["B", 0.4958, 0.6613, 0.6408], ["Al", 0.1061, 0.0003, 0.8231], ["N", 0.0348, 0.712, 0.6727], ["O", 0.9554, 0.4924, 0.8615], ["N", 0.8919, 0.3642, 0.6859], ["B", 0.6905, 0.4983, 0.89], ["B", 0.8847, 0.1669, 0.7365], ["B", 0.8386, 0.9045, 0.9472], ["N", 0.3864, 0.3353, 0.6776], ["Al", 0.4162, 0.7905, 0.7999], ["Al", 0.5776, 0.3456, 0.6871], ["Al", 0.3587, 0.1317, 0.8447], ["Al", 0.0643, 0.9222, 0.8878], ["B", 0.8744, 0.9779, 0.8437], ["O", 0.6581, 0.3398, 0.9648], ["N", 0.1945, 0.0997, 0.9095], ["O", 0.4932, 0.9928, 0.9649], ["B", 0.4285, 0.8426, 0.6468], ["N", 0.4718, 0.511, 0.6313], ["O", 0.9903, 0.0778, 0.8249], ["N", 0.8341, 0.1691, 0.6316], ["B", 0.2857, 0.4732, 0.7988], ["N", 0.2389, 0.7307, 0.8617], ["N", 0.1644, 0.834, 0.6292], ["N", 0.048, 0.8957, 0.7293], ["Al", 0.6439, 0.0884, 0.7592], ["Al", 0.0832, 0.6254, 0.8872], ["Al", 0.2928, 0.0024, 0.6496], ["O", 0.949, 0.1282, 0.672], ["Al", 0.6861, 0.6834, 0.6892], ["Al", 0.8478, 0.5183, 0.6572], ["N", 0.3562, 0.6936, 0.6323]]}, "structure_after_r2scan": {"lattice_angstrom": [[9.228, 5.328, 0.0], [-9.228, 5.328, 0.0], [0.0, 0.0, 46.11]], "sites_fractional": [["Si", 0.9999, 0.5, 0.5952], ["Si", 0.1652, 0.8331, 0.5919], ["Si", 0.9878, 0.9924, 0.5927], ["Si", 0.1547, 0.3207, 0.5963], ["Si", 0.3315, 0.6661, 0.5944], ["Si", 0.3304, 0.1636, 0.5924], ["Si", 0.4914, 0.493, 0.5949], ["Si", 0.6569, 0.8239, 0.5945], ["Si", 0.4934, 0.9946, 0.5944], ["Si", 0.6685, 0.3385, 0.5976], ["Si", 0.8382, 0.6732, 0.5947], ["Si", 0.8281, 0.1638, 0.5938], ["C", 0.1652, 0.665, 0.5804], ["C", 0.3322, 0.999, 0.5797], ["C", 0.1611, 0.1611, 0.5808], ["C", 0.3245, 0.494, 0.5818], ["C", 0.4966, 0.8314, 0.5802], ["C", 0.4987, 0.3316, 0.5815], ["C", 0.6643, 0.6617, 0.5815], ["C", 0.823, 0.9954, 0.5799], ["C", 0.6613, 0.1662, 0.5822], ["C", 0.8337, 0.5027, 0.582], ["C", 0.9988, 0.8339, 0.5792], ["C", 0.9961, 0.3311, 0.581], ["Si", 0.1664, 0.6657, 0.5396], ["Si", 0.3335, 0.9998, 0.5391], ["Si", 0.1655, 0.1659, 0.5397], ["Si", 0.3307, 0.4984, 0.5403], ["Si", 0.4998, 0.8334, 0.5395], ["Si", 0.5007, 0.3336, 0.5401], ["Si", 0.6666, 0.6656, 0.5401], ["Si", 0.8306, 0.9989, 0.5394], ["Si", 0.6655, 0.1666, 0.5404], ["Si", 0.8332, 0.5005, 0.5404], ["Si", 0.9996, 0.8334, 0.539], ["Si", 0.9999, 0.3334, 0.54], ["C", 0.1667, 0.5, 0.5262], ["C", 0.3333, 0.8333, 0.5262], ["C", 0.1667, 1.0, 0.5262], ["C", 0.3333, 0.3333, 0.5262], ["C", 0.5, 0.6667, 0.5262], ["C", 0.5, 0.1667, 0.5262], ["C", 0.6667, 0.5, 0.5262], ["C", 0.8333, 0.8333, 0.5262], ["C", 0.6667, 1.0, 0.5262], ["C", 0.8333, 0.3333, 0.5262], ["C", 0.0, 0.6667, 0.5262], ["C", 0.0, 0.1667, 0.5262], ["Si", 0.1667, 0.5, 0.4851], ["Si", 0.3333, 0.8333, 0.4851], ["Si", 0.1667, 1.0, 0.4851], ["Si", 0.3333, 0.3333, 0.4851], ["Si", 0.5, 0.6667, 0.4851], ["Si", 0.5, 0.1667, 0.4851], ["Si", 0.6667, 0.5, 0.4851], ["Si", 0.8333, 0.8333, 0.4851], ["Si", 0.6667, 1.0, 0.4851], ["Si", 0.8333, 0.3333, 0.4851], ["Si", 0.0, 0.6667, 0.4851], ["Si", 0.0, 0.1667, 0.4851], ["C", 0.1667, 0.6667, 0.4714], ["C", 0.3333, 0.0, 0.4714], ["C", 0.1667, 0.1667, 0.4714], ["C", 0.3333, 0.5, 0.4714], ["C", 0.5, 0.8333, 0.4714], ["C", 0.5, 0.3333, 0.4714], ["C", 0.6667, 0.6667, 0.4714], ["C", 0.8333, 0.0, 0.4714], ["C", 0.6667, 0.1667, 0.4714], ["C", 0.8333, 0.5, 0.4714], ["C", 0.0, 0.8333, 0.4714], ["C", 0.0, 0.3333, 0.4714], ["Si", 0.1667, 0.6667, 0.4305], ["Si", 0.3333, 0.0, 0.4305], ["Si", 0.1667, 0.1667, 0.4305], ["Si", 0.3333, 0.5, 0.4305], ["Si", 0.5, 0.8333, 0.4305], ["Si", 0.5, 0.3333, 0.4305], ["Si", 0.6667, 0.6667, 0.4305], ["Si", 0.8333, 0.0, 0.4305], ["Si", 0.6667, 0.1667, 0.4305], ["Si", 0.8333, 0.5, 0.4305], ["Si", 0.0, 0.8333, 0.4305], ["Si", 0.0, 0.3333, 0.4305], ["C", 1.0, 0.5, 0.417], ["C", 0.1667, 0.8333, 0.417], ["C", 0.0, 0.0, 0.417], ["C", 0.1667, 0.3333, 0.417], ["C", 0.3333, 0.6667, 0.417], ["C", 0.3333, 0.1667, 0.417], ["C", 0.5, 0.5, 0.417], ["C", 0.6667, 0.8333, 0.417], ["C", 0.5, 1.0, 0.417], ["C", 0.6667, 0.3333, 0.417], ["C", 0.8333, 0.6667, 0.417], ["C", 0.8333, 0.1667, 0.417], ["Si", 1.0, 0.5, 0.3759], ["Si", 0.1667, 0.8333, 0.3759], ["Si", 0.0, 0.0, 0.3759], ["Si", 0.1667, 0.3333, 0.3759], ["Si", 0.3333, 0.6667, 0.3759], ["Si", 0.3333, 0.1667, 0.3759], ["Si", 0.5, 0.5, 0.3759], ["Si", 0.6667, 0.8333, 0.3759], ["Si", 0.5, 1.0, 0.3759], ["Si", 0.6667, 0.3333, 0.3759], ["Si", 0.8333, 0.6667, 0.3759], ["Si", 0.8333, 0.1667, 0.3759], ["C", 0.1667, 0.6667, 0.3622], ["C", 0.3333, 0.0, 0.3622], ["C", 0.1667, 0.1667, 0.3622], ["C", 0.3333, 0.5, 0.3622], ["C", 0.5, 0.8333, 0.3622], ["C", 0.5, 0.3333, 0.3622], ["C", 0.6667, 0.6667, 0.3622], ["C", 0.8333, 0.0, 0.3622], ["C", 0.6667, 0.1667, 0.3622], ["C", 0.8333, 0.5, 0.3622], ["C", 0.0, 0.8333, 0.3622], ["C", 0.0, 0.3333, 0.3622], ["H", 0.1667, 0.6667, 0.339], ["H", 0.3333, 0.0, 0.339], ["H", 0.1667, 0.1667, 0.339], ["H", 0.3333, 0.5, 0.339], ["H", 0.5, 0.8333, 0.339], ["H", 0.5, 0.3333, 0.339], ["H", 0.6667, 0.6667, 0.339], ["H", 0.8333, 0.0, 0.339], ["H", 0.6667, 0.1667, 0.339], ["H", 0.8333, 0.5, 0.339], ["H", 0.0, 0.8333, 0.339], ["H", 0.0, 0.3333, 0.339], ["Si", 0.005, 0.503, 0.0031], ["Si", 0.1767, 0.8344, 0.9993], ["Si", 0.9959, 0.997, 0.9991], ["Si", 0.1703, 0.3302, 0.9985], ["Si", 0.3407, 0.6639, 0.001], ["Si", 0.3323, 0.1664, 0.9997], ["Si", 0.5035, 0.5061, 0.0003], ["Si", 0.6764, 0.8442, 0.9976], ["Si", 0.5005, 0.9986, 0.0025], ["Si", 0.6637, 0.3341, 0.0], ["Si", 0.8409, 0.6665, 0.9991], ["Si", 0.8395, 0.1797, 0.9989], ["C", 0.1729, 0.6686, 0.0144], ["C", 0.3369, 0.0027, 0.014], ["C", 0.1655, 0.1636, 0.0134], ["C", 0.3348, 0.4969, 0.0145], ["C", 0.5057, 0.8343, 0.0136], ["C", 0.4992, 0.3358, 0.013], ["C", 0.6746, 0.6732, 0.012], ["C", 0.8368, 0.0081, 0.0132], ["C", 0.6678, 0.168, 0.0133], ["C", 0.8344, 0.4987, 0.0138], ["C", 0.0061, 0.834, 0.0126], ["C", 0.006, 0.3367, 0.014], ["Si", 0.1679, 0.6672, 0.055], ["Si", 0.3332, 0.0003, 0.0548], ["Si", 0.166, 0.1661, 0.0542], ["Si", 0.3328, 0.4985, 0.0547], ["Si", 0.5017, 0.8331, 0.0546], ["Si", 0.4992, 0.3337, 0.0543], ["Si", 0.6685, 0.6686, 0.0537], ["Si", 0.8339, 0.0017, 0.0541], ["Si", 0.6671, 0.1667, 0.0545], ["Si", 0.833, 0.4997, 0.0546], ["Si", 0.0015, 0.8336, 0.0539], ["Si", 0.0011, 0.333, 0.0547], ["C", 0.1667, 0.5, 0.0681], ["C", 0.3333, 0.8333, 0.0681], ["C", 0.1667, 1.0, 0.0681], ["C", 0.3333, 0.3333, 0.0681], ["C", 0.5, 0.6667, 0.0681], ["C", 0.5, 0.1667, 0.0681], ["C", 0.6667, 0.5, 0.0681], ["C", 0.8333, 0.8333, 0.0681], ["C", 0.6667, 1.0, 0.0681], ["C", 0.8333, 0.3333, 0.0681], ["C", 0.0, 0.6667, 0.0681], ["C", 0.0, 0.1667, 0.0681], ["Si", 0.1667, 0.5, 0.1092], ["Si", 0.3333, 0.8333, 0.1092], ["Si", 0.1667, 1.0, 0.1092], ["Si", 0.3333, 0.3333, 0.1092], ["Si", 0.5, 0.6667, 0.1092], ["Si", 0.5, 0.1667, 0.1092], ["Si", 0.6667, 0.5, 0.1092], ["Si", 0.8333, 0.8333, 0.1092], ["Si", 0.6667, 1.0, 0.1092], ["Si", 0.8333, 0.3333, 0.1092], ["Si", 0.0, 0.6667, 0.1092], ["Si", 0.0, 0.1667, 0.1092], ["C", 0.1667, 0.6667, 0.1229], ["C", 0.3333, 0.0, 0.1229], ["C", 0.1667, 0.1667, 0.1229], ["C", 0.3333, 0.5, 0.1229], ["C", 0.5, 0.8333, 0.1229], ["C", 0.5, 0.3333, 0.1229], ["C", 0.6667, 0.6667, 0.1229], ["C", 0.8333, 0.0, 0.1229], ["C", 0.6667, 0.1667, 0.1229], ["C", 0.8333, 0.5, 0.1229], ["C", 0.0, 0.8333, 0.1229], ["C", 0.0, 0.3333, 0.1229], ["Si", 0.1667, 0.6667, 0.1638], ["Si", 0.3333, 0.0, 0.1638], ["Si", 0.1667, 0.1667, 0.1638], ["Si", 0.3333, 0.5, 0.1638], ["Si", 0.5, 0.8333, 0.1638], ["Si", 0.5, 0.3333, 0.1638], ["Si", 0.6667, 0.6667, 0.1638], ["Si", 0.8333, 0.0, 0.1638], ["Si", 0.6667, 0.1667, 0.1638], ["Si", 0.8333, 0.5, 0.1638], ["Si", 0.0, 0.8333, 0.1638], ["Si", 0.0, 0.3333, 0.1638], ["C", 1.0, 0.5, 0.1774], ["C", 0.1667, 0.8333, 0.1774], ["C", 0.0, 0.0, 0.1774], ["C", 0.1667, 0.3333, 0.1774], ["C", 0.3333, 0.6667, 0.1774], ["C", 0.3333, 0.1667, 0.1774], ["C", 0.5, 0.5, 0.1774], ["C", 0.6667, 0.8333, 0.1774], ["C", 0.5, 1.0, 0.1774], ["C", 0.6667, 0.3333, 0.1774], ["C", 0.8333, 0.6667, 0.1774], ["C", 0.8333, 0.1667, 0.1774], ["Si", 1.0, 0.5, 0.2184], ["Si", 0.1667, 0.8333, 0.2184], ["Si", 0.0, 0.0, 0.2184], ["Si", 0.1667, 0.3333, 0.2184], ["Si", 0.3333, 0.6667, 0.2184], ["Si", 0.3333, 0.1667, 0.2184], ["Si", 0.5, 0.5, 0.2184], ["Si", 0.6667, 0.8333, 0.2184], ["Si", 0.5, 1.0, 0.2184], ["Si", 0.6667, 0.3333, 0.2184], ["Si", 0.8333, 0.6667, 0.2184], ["Si", 0.8333, 0.1667, 0.2184], ["C", 0.1667, 0.6667, 0.2321], ["C", 0.3333, 0.0, 0.2321], ["C", 0.1667, 0.1667, 0.2321], ["C", 0.3333, 0.5, 0.2321], ["C", 0.5, 0.8333, 0.2321], ["C", 0.5, 0.3333, 0.2321], ["C", 0.6667, 0.6667, 0.2321], ["C", 0.8333, 0.0, 0.2321], ["C", 0.6667, 0.1667, 0.2321], ["C", 0.8333, 0.5, 0.2321], ["C", 0.0, 0.8333, 0.2321], ["C", 0.0, 0.3333, 0.2321], ["H", 0.1667, 0.6667, 0.2553], ["H", 0.3333, 0.0, 0.2553], ["H", 0.1667, 0.1667, 0.2553], ["H", 0.3333, 0.5, 0.2553], ["H", 0.5, 0.8333, 0.2553], ["H", 0.5, 0.3333, 0.2553], ["H", 0.6667, 0.6667, 0.2553], ["H", 0.8333, 0.0, 0.2553], ["H", 0.6667, 0.1667, 0.2553], ["H", 0.8333, 0.5, 0.2553], ["H", 0.0, 0.8333, 0.2553], ["H", 0.0, 0.3333, 0.2553], ["N", 0.1992, 0.9359, 0.8532], ["Al", 0.3915, 0.1236, 0.774], ["Al", 0.8756, 0.6751, 0.9277], ["O", 0.3084, 0.1489, 0.9646], ["Al", 0.189, 0.6502, 0.9494], ["Al", 0.026, 0.3568, 0.9479], ["Al", 0.6578, 0.1943, 0.8154], ["O", 0.7179, 0.5246, 0.6803], ["N", 0.5877, 0.4451, 0.8739], ["N", 0.1651, 0.5071, 0.6859], ["N", 0.8368, 0.2136, 0.9601], ["N", 0.2169, 0.8288, 0.9624], ["B", 0.8793, 0.9966, 0.6899], ["O", 0.5466, 0.9578, 0.7281], ["N", 0.4476, 0.6016, 0.9197], ["N", 0.6879, 0.3432, 0.6349], ["Al", 0.6633, 0.1634, 0.6456], ["N", 0.0538, 0.8261, 0.799], ["B", 0.1959, 0.8488, 0.7908], ["N", 0.2937, 0.1511, 0.809], ["B", 0.2226, 0.2111, 0.8903], ["B", 0.3543, 0.9307, 0.9504], ["Al", 0.8742, 0.8646, 0.7352], ["Al", 0.1644, 0.6395, 0.6568], ["N", 0.5728, 0.1584, 0.781], ["N", 0.9405, 0.9765, 0.629], ["Al", 0.9888, 0.339, 0.6511], ["Al", 0.7541, 0.9264, 0.7907], ["Al", 0.6789, 0.032, 0.9469], ["B", 0.6173, 0.8187, 0.8486], ["B", 0.0374, 0.398, 0.7009], ["N", 0.007, 0.5049, 0.633], ["N", 0.6366, 0.7772, 0.879], ["N", 0.8313, 0.8227, 0.7745], ["N", 0.3354, 0.2636, 0.867], ["N", 0.7826, 0.4779, 0.914], ["Al", 0.5772, 0.814, 0.7383], ["B", 0.88, 0.8494, 0.6467], ["O", 0.8597, 0.6616, 0.9644], ["N", 0.8575, 0.1184, 0.7709], ["N", 0.309, 0.4127, 0.7407], ["N", 0.8399, 0.8521, 0.6767], ["Al", 0.2617, 0.4811, 0.905], ["B", 0.4735, 0.3018, 0.8824], ["O", 0.0276, 0.7327, 0.901], ["O", 0.3176, 0.9814, 0.6886], ["N", 0.8371, 0.8232, 0.9189], ["N", 0.3489, 0.6511, 0.9638], ["N", 0.2829, 0.1334, 0.7431], ["Al", 0.3784, 0.2988, 0.7215], ["O", 0.165, 0.292, 0.8979], ["N", 0.1121, 0.2692, 0.6341], ["B", 0.2396, 0.8234, 0.8422], ["B", 0.1678, 0.3463, 0.7354], ["Al", 0.7363, 0.3057, 0.9371], ["O", 0.1501, 0.0297, 0.6677], ["B", 0.1854, 0.9842, 0.7439], ["B", 0.9402, 0.8132, 0.7845], ["N", 0.9083, 0.9081, 0.8694], ["B", 0.5194, 0.1005, 0.9115], ["B", 0.7864, 0.8346, 0.89], ["Al", 0.3593, 0.6334, 0.6931], ["N", 0.1728, 0.3184, 0.8028], ["Al", 0.4389, 0.4596, 0.8538], ["N", 0.8625, 0.0184, 0.7202], ["B", 0.4408, 0.6021, 0.9509], ["N", 0.4639, 0.1944, 0.9009], ["N", 0.6286, 0.1746, 0.6853], ["N", 0.8799, 0.7104, 0.6332], ["O", 0.2563, 0.924, 0.765], ["Al", 0.4797, 0.9872, 0.6968], ["B", 0.503, 0.6636, 0.893], ["O", 0.5007, 0.5309, 0.9652], ["N", 0.4187, 0.8157, 0.6773], ["O", 0.3986, 0.6646, 0.7317], ["B", 0.2798, 0.277, 0.8093], ["O", 0.3271, 0.1558, 0.6284], ["N", 0.3705, 0.5691, 0.8709], ["B", 0.9092, 0.3726, 0.844], ["N", 0.1564, 0.3086, 0.9608], ["O", 0.5554, 0.3434, 0.723], ["O", 0.777, 0.1973, 0.729], ["N", 0.3351, 0.584, 0.7824], ["N", 0.7424, 0.9159, 0.8313], ["N", 0.3739, 0.9796, 0.9209], ["O", 0.6229, 0.7844, 0.6297], ["Al", 0.9715, 0.2075, 0.8026], ["B", 0.4513, 0.4648, 0.6615], ["Al", 0.1161, 0.8872, 0.693], ["O", 0.5451, 0.1683, 0.8436], ["N", 0.7016, 0.8795, 0.9597], ["N", 0.4764, 0.7656, 0.8366], ["Al", 0.1521, 0.1375, 0.9485], ["O", 0.4042, 0.4291, 0.8149], ["O", 0.0264, 0.5081, 0.967], ["N", 0.5808, 0.8755, 0.7756], ["N", 0.1202, 0.5189, 0.917], ["N", 0.9791, 0.9841, 0.9614], ["O", 0.6813, 0.7322, 0.725], ["N", 0.0345, 0.3022, 0.7263], ["Al", 0.2275, 0.207, 0.6546], ["B", 0.0325, 0.7579, 0.6441], ["B", 0.9433, 0.1088, 0.6412], ["N", 0.2833, 0.8321, 0.8114], ["N", 0.4999, 0.6111, 0.674], ["B", 0.355, 0.683, 0.8555], ["N", 0.6589, 0.1314, 0.9163], ["B", 0.3257, 0.078, 0.9114], ["N", 0.8571, 0.2689, 0.8239], ["B", 0.7681, 0.2395, 0.7008], ["B", 0.3484, 0.5563, 0.7529], ["N", 0.4802, 0.9853, 0.6335], ["B", 0.4958, 0.6539, 0.6409], ["Al", 0.117, 0.9885, 0.822], ["N", 0.0396, 0.7076, 0.6727], ["O", 0.9559, 0.4747, 0.8619], ["N", 0.898, 0.3498, 0.6866], ["B", 0.6938, 0.4682, 0.8933], ["B", 0.8919, 0.1546, 0.7367], ["B", 0.8396, 0.8955, 0.9472], ["N", 0.3911, 0.3283, 0.6777], ["Al", 0.4236, 0.7786, 0.7995], ["Al", 0.5845, 0.3359, 0.6863], ["Al", 0.367, 0.1201, 0.8453], ["Al", 0.0649, 0.9053, 0.8869], ["B", 0.8786, 0.9592, 0.8434], ["O", 0.6484, 0.3313, 0.9653], ["N", 0.1907, 0.0819, 0.9082], ["O", 0.4938, 0.9876, 0.9655], ["B", 0.4282, 0.8349, 0.6472], ["N", 0.4712, 0.5031, 0.6313], ["O", 0.9968, 0.0597, 0.825], ["N", 0.834, 0.1619, 0.6319], ["B", 0.2952, 0.4599, 0.7993], ["N", 0.2403, 0.7147, 0.861], ["N", 0.1677, 0.8326, 0.6291], ["N", 0.0547, 0.8836, 0.7298], ["Al", 0.6514, 0.0753, 0.7586], ["Al", 0.0846, 0.6112, 0.8868], ["Al", 0.2987, 0.9994, 0.6494], ["O", 0.9476, 0.1172, 0.6722], ["Al", 0.6874, 0.6733, 0.689], ["Al", 0.8474, 0.5208, 0.6549], ["N", 0.3561, 0.6864, 0.6326]]}, "definitions": "The barrier for holes is the channel's valence edge less the insulator's, and that for electrons is the insulator's conduction edge less the channel's. By our own rule, the glass's valence edge passes over one filled level for every 20 anions, which in oxides usually puts it 0.2 to 0.7 eV under the highest, and with nitrogen can put it further. Its conduction edge passes over up to as many empty levels that are spread over fewer than ten atoms.", "run_times": ["r²SCAN and HSE06 on the channel's crystal (8 atoms): 8 s on 16 vCPUs (Intel Xeon).", "melt, quench and vibrations of the glass with PET-MAD, 6 runs (139 atoms): 1,760 to 4,435 s each on 4 vCPUs (AMD EPYC, Intel Xeon).", "r²SCAN relaxation of the glass in the DFT code, 6 runs (139 atoms): 171 to 433 s each on 16 vCPUs (AMD EPYC, Intel Xeon).", "levels of the glass in the DFT code, once with HSE06 and twice with dielectric-dependent PBE0, 6 runs (139 atoms): 123 to 656 s each on 16 vCPUs (AMD EPYC, Intel Xeon).", "melt and quench of the insulator on the channel with PET-MAD, 10 runs (312 atoms): 1,480 to 2,360 s each on 16 vCPUs (AMD EPYC).", "r²SCAN relaxation of the stack in the DFT code, 10 runs (408 atoms): 202 to 533 s each on 16 vCPUs (AMD EPYC, Intel Xeon)."]}